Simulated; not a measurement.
{"formula": "Rb2CdCl4", "space_group": "I4/mmm", "property": "point defect", "of": {"defect": "interstitial Cl"}, "method": {"name": "DD-RSH-CAM supercell at one k-point, with the atoms held where r²SCAN+rVV10 left them after a search in PBEsol, and corrected for its size", "program": "VASP 6.6.1, with our DFT code for the band gap and the permittivities, and pydefect 0.10.1 for the correction"}, "notes": ["Charges from +1 to −1 were calculated, in a supercell of 56 atoms whose images lie 10.3 Å apart. There, at one mean-value k-point, away from Γ, VASP relaxed nine defect structures with PBEsol, and then, with r²SCAN+rVV10, the best at each charge that the defect held. A relaxation stops, often at its first step in the second functional, once it is predicted to gain under 4 meV more in the first or 8 meV in the second, and that gain is counted. One that runs out of steps may have up to 50 meV left. The size correction (after Kumagai and Oba) uses a static permittivity of 5.1 to 11.2 by axis.", "Each charge's spin was chosen at a k-point that splits degenerate levels, and in PBEsol unless another came close there, so a higher one may be the true one. Only its likeliest places were calculated, so a lower one may have been missed. Only the nearest neighbours are listed, so longer bonds may be left out.", "The remaining notes are on the crystal's structure and ground state.", "The gap of a halide in r²SCAN+rVV10 is typically 25 to 35% too narrow, by our tests."], "caution": "Some of these results are doubtful; see the notes after them.", "structure": {"cell": {"a": 5.17, "c": 16.116}, "sites": [["Rb", "4e", 0, 0, 0.3605], ["Cd", "2a", 0, 0, 0], ["Cl", "4c", 0, 0.5, 0], ["Cl", "4e", 0, 0, 0.1613]], "relaxed_in": "r²SCAN+rVV10", "starting_structure": "a calculated one from the Materials Project"}, "values": {"host_band_gap_eV": 6.98, "stable_charges": [1, 0, -1], "transition_levels": [{"charges": "+1/0", "above_valence_band_eV": 2.73, "below_conduction_band_eV": 4.25}, {"charges": "0/-1", "above_valence_band_eV": 2.78, "below_conduction_band_eV": 4.21}]}, "ground_state": {"method": "r²SCAN+rVV10", "program": "our DFT code", "energy_above_hull_meV_per_atom": 16, "magnetic_order": "none"}, "notes_on_the_results": {"notes": ["VASP then ran DD-RSH-CAM on three of the defect's structures and on the perfect cell, with the atoms held. Those are the states that were stable in r²SCAN or might become so, and the hybrid hasn't tested any other charge. The valence-band top is the perfect cell's highest level, moved by r²SCAN's step from its k-point to the true top, and the gap of 7.0 eV is DD-RSH-CAM's by our DFT code. DD-RSH-CAM's share of exact exchange falls from 100% at short range to 37% at long range, which is the inverse of the crystal's electronic permittivity, and is half way between at 0.4 Å.", "As the Fermi level rises through the gap, the defect's charge goes from +1 to 0, then −1. (+1/0) lies 2.73 eV above the valence-band top and 4.25 eV below the conduction-band bottom. (0/−1) lies 2.78 eV above the valence-band top and 4.21 eV below the conduction-band bottom.", "Counting from the valence-band top, the study from r²SCAN+rVV10's energies, in HSE06's gap of 4.6 eV, has (+1/0) at 1.24 eV; (0/−1) at 1.49 eV. That puts (+1/0) 3.34 eV and (0/−1) 3.09 eV below HSE06's conduction-band bottom.", "At a charge of −1, it has 4 Rb at 3.13 Å and 6 Cl at 3.58 to 3.77 Å. At a charge of 0, with one unpaired electron and 96% of the atoms' spin on two Cl, it has 1 Cl at 2.63 Å and 1 Rb at 3.16 Å. At a charge of +1, it has 2 Cl at 2.30 Å.", "At a charge of +1, DD-RSH-CAM leaves a force of 0.7 eV/Å, net of any in the perfect cell, on an atom, so that state might gain up to some tenths of an eV by relaxing.", "The charge 0 is stable by only 0.02 eV, which is within this method's error, so it may not be stable at all.", "The remaining notes are on the crystal's structure and ground state.", "Learned potentials relaxed some other structures of this formula and put them higher, and DFT didn't calculate them, so one may still be lower."], "on_the_method": {"known_error": "This sort of defect wasn't checked systematically, but donors' levels deeper than 0.1 eV were 0.4 eV from measured ones on average, and anion vacancies' 0.2 eV."}}, "run_times": {"this_property": ["Our DFT code, r²SCAN DFPT permittivity and Born charges with their ground state (7 atoms, 75 k-points, further k-points of its own for the field's response): 25 s on 4 vCPUs (AMD EPYC).", "Our DFT code, RPA@r²SCAN dielectric matrix at one q-point with its ground state (7 atoms, 9 k-points, 899 empty bands, 150 eV screening cutoff): 28 s on 16 vCPUs (Intel Xeon).", "Our DFT code, DD-RSH-CAM single point (7 atoms, 32 k-points): 12 s on 16 vCPUs (AMD EPYC).", "Our DFT code, DD-RSH-CAM's screened stand-in single point with band energies (7 atoms, 32 k-points, bands at 2 k-points): 20 s on 16 vCPUs (AMD EPYC).", "Our DFT code, r²SCAN single point, 2 runs (7 atoms): 6 s (75 k-points) and 11 s (200 k-points) on 4 vCPUs (AMD EPYC).", "Our DFT code, r²SCAN single point with band energies, 2 runs (7 atoms, 75 k-points): 8 s (bands at 14 k-points) and 11 s (bands at 50 k-points) on 4 vCPUs (AMD EPYC).", "Our DFT code, HSE06 single point with band energies (7 atoms, 32 k-points, bands at 2 k-points): 21 s on 16 vCPUs (AMD EPYC).", "Our DFT code, r²SCAN single point with band energies (7 atoms, 147 k-points, bands at 4 k-points): 11 s on 4 vCPUs (AMD EPYC).", "Our DFT code, r²SCAN DFPT Γ-point phonons, permittivity and Born charges with their ground state (7 atoms, 75 k-points, further k-points of its own for the field's response): 26 s on 16 vCPUs (AMD EPYC).", "pydefect, finite-size charge corrections, 11 runs: 2 to 3 s each on 4 vCPUs, summing to 26 s.", "Its runs, timed or not, include those on the perfect crystal, and the semilocal search for the defect's structures."]}}